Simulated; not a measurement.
{"formula": "Zn2SeS", "space_group": "P3m1", "property": "point defect", "of": {"defect": "F on S's site"}, "method": {"name": "HSE06 supercell at one k-point, with the atoms held where r²SCAN left them after a search in PBEsol, and corrected for its size", "program": "VASP 6.6.1, with our DFT code for the band gap and the permittivities, and pydefect 0.10.1 for the correction", "known_error": "Twenty donors' levels were 0.13 eV from measured ones on average, but the eight deeper than 0.1 eV were 0.3 off and the worst 1.2."}, "notes": ["Charges from +1 to −1 were calculated, in a supercell of 48 atoms whose images lie 10.1 Å apart. There, at one mean-value k-point, away from Γ, VASP relaxed ten defect structures with PBEsol, and then, with r²SCAN, the best at each charge that the defect held. A relaxation stops, often at its first step in the second functional, once it is predicted to gain under 4 meV more in the first or 8 meV in the second, and that gain is counted. One that runs out of steps may have up to 50 meV left. The size correction (after Kumagai and Oba) uses a static permittivity of 8.7 to 9.2 by axis.", "Only the nearest neighbours are listed, so longer bonds may be left out.", "The remaining notes are on the crystal's structure and ground state.", "The gap in r²SCAN is typically 20 to 30% too narrow, by our tests."], "caution": "Some of these results are doubtful; see the notes after them.", "structure": {"cell": {"a": 3.903, "c": 6.411}, "sites": [["Zn", "1a", 0, 0, 0], ["Zn", "1b", "1/3", "2/3", 0.4775], ["Se", "1a", 0, 0, 0.6166], ["S", "1b", "1/3", "2/3", 0.1136]], "relaxed_in": "r²SCAN", "starting_structure": "a calculated one from the Open Quantum Materials Database"}, "values": {"host_band_gap_eV": 2.66, "stable_charges": [1, -1], "transition_levels": [{"charges": "+1/-1", "above_valence_band_eV": 2.11, "below_conduction_band_eV": 0.55}]}, "ground_state": {"method": "r²SCAN", "program": "our DFT code", "energy_above_hull_meV_per_atom": 16, "magnetic_order": "none"}, "notes_on_the_results": {"notes": ["VASP then ran HSE06 on four of the defect's structures and on the perfect cell, with the atoms held. Those are the states that were stable in r²SCAN or might become so, and the hybrid hasn't tested any other charge. The valence-band top is the perfect cell's highest level, moved by r²SCAN's step from its k-point to the true top, and the gap of 2.7 eV is HSE06's by our DFT code.", "As the Fermi level rises through the gap, the defect's charge goes from +1 to −1. (+1/−1) lies 2.11 eV above the valence-band top and 0.55 eV below the conduction-band bottom. It takes more than one electron at once (negative U), and there the charge 0 lies 0.36 eV higher.", "Counting from the valence-band top, the study from r²SCAN's energies, in the same gap, has (+1/−1) at 1.99 eV.", "At a charge of +1, it has 2 Zn at 2.07 to 2.09 Å, where S had 4 Zn at 2.33 to 2.37 Å (of which 2 Zn are now 2.68 to 3.59 Å away), and lies 0.6 Å off the site. At a charge of −1, it has 2 Zn at 2.01 Å, where S had 4 Zn at 2.33 to 2.37 Å (of which 2 Zn are now 2.65 to 3.05 Å away), and lies 1.2 Å off the site, and 2 Zn atoms have moved 0.6 to 0.7 Å towards the defect's site.", "HSE06 often makes so wide a gap too narrow, by a few tenths of an eV or, in the widest, by over 2 eV, so levels may lie further from one edge or both than is given, and one just inside the true gap may be missed.", "The remaining notes are on the crystal's structure and ground state.", "Another structure of this formula, one from the Materials Project in space group P-4m2, lies 6 meV per atom below the crystal."]}, "run_times": {"this_property": ["Our DFT code, r²SCAN single point (4 atoms, 144 k-points): 4 s on 4 vCPUs (AMD EPYC).", "Our DFT code, HSE06 single point (4 atoms, 144 k-points): 11 s on 16 vCPUs (AMD EPYC).", "Our DFT code, r²SCAN single point with band energies (4 atoms, 288 k-points, bands at 4 k-points): 7 s on 4 vCPUs (AMD EPYC).", "Our DFT code, r²SCAN DFPT Γ-point phonons, permittivity and Born charges with their ground state (4 atoms, 240 k-points, further k-points of its own for the field's response): 36 s on 4 vCPUs (AMD EPYC).", "pydefect, finite-size charge corrections, 15 runs: 2 to 4 s each on 4 vCPUs, summing to 43 s.", "Its runs, timed or not, include those on the perfect crystal, and the semilocal search for the defect's structures."]}}